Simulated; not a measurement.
{"formula": "LiTaIrGa", "space_group": "F-43m", "property": "effective masses", "method": {"name": "r²SCAN without spin–orbit coupling or phonons, as the bare bands' conductivity masses, averaged over each edge's carriers at 300 K", "program": "The DFT code and BoltzTraP2 26.3.1", "known_error": "In our tests against HSE06 with spin–orbit coupling, r²SCAN's mean masses were 8% off for the electrons of 12 semiconductors and 13% off for the holes of nine, which were mostly too light."}, "notes": ["The distance to the next band is the least at one k-point, among the states within 0.1 eV of the edge.", "Spin–orbit coupling on its heavy atoms can change the masses markedly.", "The remaining notes are on the crystal's structure and ground state.", "In an intermetallic compound, boride, carbide or silicide of a transition metal, the gap in r²SCAN can be too wide as well as too narrow."], "values": {"electron_mass_mₑ": 0.4, "electron_density_of_states_mass_mₑ": 0.84, "effective_density_of_conduction_states_at_300_K_per_cm3": 1.9e+19, "conduction_bottom_at": "X", "distance_to_the_next_conduction_band_eV": 0.86, "hole_mass_mₑ": 0.36, "hole_density_of_states_mass_mₑ": 1.2, "effective_density_of_valence_states_at_300_K_per_cm3": 3.2e+19, "valence_top_at": "W", "distance_to_the_next_valence_band_eV": 2.04}, "structure": {"cell": {"a": 6.117}, "sites": [["Li", "4a", 0, 0, 0], ["Ta", "4c", 0.25, 0.25, 0.25], ["Ir", "4b", 0.5, 0.5, 0.5], ["Ga", "4d", 0.75, 0.75, 0.75]], "relaxed_in": "r²SCAN", "starting_structure": "a calculated one from the Open Quantum Materials Database"}, "ground_state": {"method": "r²SCAN", "program": "dft", "energy_above_hull_meV_per_atom": 0, "magnetic_order": "none"}, "run_times": {"this_property": ["r²SCAN single point with band energies, 6 runs (4 atoms, 6×6×6 k-mesh): from 3 s (bands at 45 k-points) to 13 s (bands at 320 k-points) on 4 vCPUs, summing to 48 s.", "BoltzTraP2, band interpolation and Boltzmann transport (4 atoms, 3 bands, 521 irreducible k-points): 40 s on 4 vCPUs (AMD EPYC).", "Together these used 5.9 vCPU-minutes."]}}